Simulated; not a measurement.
{"fragment": "MoHCp2", "formula": "MoC10H11", "abbreviations": {"Cp": "cyclopentadienyl, C5H5"}, "face": "β-Mo₂N(001)", "about": "Part of a network of reactions for the thermal atomic layer deposition of Mo2N on itself. The slab was cut from the crystal at rev-vdW-DF2's lattice (a = 4.244, c = 7.987 Å), and is 10.3 Å thick, with its lowest 67% of atoms held and Mo and N outermost. In rev-vdW-DF2 it had the lowest surface energy of 12 endings with the film's own formula, of 8 low-index faces that aren't polar, each in its smallest cell. In rev-vdW-DF2's tests of this slab with Cl, CO and an adatom, a finer k-mesh than the energies' moved an energy of adsorption by up to 0.03 eV (1.3%), a wider cell (where the site was the same) by 0.01 eV (0.4%), and more held layers by 0.01 eV (0.6%), where the percentages are of those energies' mean size. In rev-vdW-DF2 3.5% of the bulk crystal's phonon modes are imaginary, down to 125i cm⁻¹, so it may distort, though this slab didn't. By that functional's static energies this ending would take up more N wherever the film is stable, so a lone fragment here binds to a face that would probably be partly covered. Vibrations are taken on a rigid slab, so by the reduced mass the stretch of a bond to one of its N, other than H's, can be a quarter or more too low. The film is taken to be this form of the crystal, though it may grow in another, or be amorphous.", "method": "Plane-wave PAW DFT. rev-vdW-DF2 made the structures and vibrations, from starts that learned potentials proposed, and r²SCAN+rVV10, optB88-vdW and RPBE are single points on those structures. optB88-vdW is close kin to rev-vdW-DF2, so their agreement shows little, and RPBE has no dispersion, so it binds large fragments too weakly. A star marks what is adsorbed. Each fragment is alone in its cell on a clean face, where a film that grows is crowded and rough. Energies are electronic, with no zero-point energy unless they say so. The slab is Mo108N54, with its lowest 108 atoms held, in a cell of 1.62 nm² by 27.5 Å, with a dipole correction. Its k-mesh is 2×2 shifted for structures and 2×2 shifted for energies, which are extrapolated from a Gaussian smearing of 0.2 eV. Each energy had a search for lower electronic states. rev-vdW-DF2's also tested for a magnet, and the other methods have spin only where it found one. Free molecules and solids were relaxed in rev-vdW-DF2 too, in cells and meshes of their own, and each method has one cutoff for them and the slab. Atoms count as bonded within 1.22 times the sum of their covalent radii plus 0.1 Å, and hollows of different stacking aren't told apart. Wavenumbers are with the slab held still, so by the reduced mass the stretch of a bond to one of its atoms is too low, by up to about half where that atom is much the lighter.", "search": "The learned potential PET-MAD relaxed 112 starts, which were made by docking it at random sites. It then tried 96 changes to the lowest. Another learned potential relaxed 144 more starts. DFT relaxed 2 of the proposed structures.", "known_errors": ["Against 9 binding energies of H, O and small molecules on Ru, Rh and Ir, derived from measurements, the mean absolute error was 0.33 eV (29% of the mean size) in rev-vdW-DF2, 0.49 (43%) in r²SCAN+rVV10, 0.33 (29%) in optB88-vdW and 0.29 (25%) in RPBE. In rev-vdW-DF2, all of them were too strong. RPBE's error is mostly that of NH₃ and two alkanes, which it binds too weakly or not at all. In rev-vdW-DF2, 7 differences between them of over 0.2 eV (0.61 on average) were 25% off, and 100% had the right sign. So rev-vdW-DF2 missed our pass mark (0.2 eV and 25%, with differences under 50% off and 85% right in sign). Trends between faces are barely tested. No measured case had a halogen, a precursor or a large ligand, or was on Mo or a compound.", "In all 26 whole reactions that were checked against tabulated enthalpies (of metal halides, carbonyls and RuO₄), all four methods put the way from the gaseous precursor to the film too far uphill, by a mean 1.6 to 1.9 eV a molecule (47% to 57% of the mean size). Their spread doesn't show this error, and how it's shared among the steps is unknown.", "A random 75 early fragments were searched again, about three times as hard and from another seed. In rev-vdW-DF2 that found a state over 0.1 eV lower (3% of a mean formation energy) in 6 of them, by at most 0.8 eV. The larger ones among them had had about 50 to 65 starts on PET-MAD, where later ones have 112."], "first_starts_that_became_something_else_on_PET-MAD": {"MoH2(cyclo[CCHCHCHCH])(Cp)*": 8, "MoCp2* + H*": 2, "MoH2(cyclo[CCHCHCHCH])2* + H*": 1}, "formation_energy_eV": {"reaction": "Mo(solid) + 10 CH4(g) → MoHCp2* + 14.5 H2(g)", "rev-vdW-DF2": 8.61, "r²SCAN+rVV10": 9.7, "optB88-vdW": 8.66, "RPBE": 12.44, "range": "3.83 eV, 39% of their mean size (1.09 eV without RPBE)", "signs": "agree"}, "in_rev-vdW-DF2": {"bonded": "Mo to 4 Mo; C to 1 Mo (×5); C to 2 Mo; H to 1 Mo", "bonds_to_the_slab_Å": {"Mo1–Mo(s)": [2.76, 2.79, 2.84, 2.97], "C2–Mo(s)": [2.35], "C4–Mo(s)": [2.56], "C6–Mo(s)": [2.65], "C8–Mo(s)": [2.21], "C10–Mo(s)": [2.27, 2.62], "C12–Mo(s)": [2.55], "H22–Mo(s)": [1.89]}, "own_bonds_Å": {"C2–C4": 1.46, "C4–C6": 1.38, "Mo1–C8": 2.52, "C6–C8": 1.49, "Mo1–H9": 2.07, "C8–H9": 1.14, "C2–C10": 1.49, "C8–C10": 1.51, "Mo1–C12": 2.28, "Mo1–C14": 2.33, "C12–C14": 1.45, "Mo1–C16": 2.32, "C14–C16": 1.42, "Mo1–C18": 2.29, "C16–C18": 1.44, "Mo1–C20": 2.26, "C12–C20": 1.44, "C18–C20": 1.43, "Mo1–H22": 1.84}, "bader_charge_e": -0.96, "bader_charges_e": {"Mo1": 0.78, "C2": -0.21, "C4": -0.12, "C6": -0.1, "C8": -0.29, "C10": -0.26, "C12": -0.25, "C14": -0.13, "C16": -0.13, "C18": -0.14, "C20": -0.11}, "work_function_eV": {"clean": 4.16, "with_it": 3.69}, "d_band_centre_of_the_bonded_atoms_when_clean_eV": -0.32, "largest_move_of_a_slab_atom_Å": 0.25, "wavenumbers_cm-1": "58 82 118 127 134 136 150 180 196 252 254 323 331 339 366 507 551 556 569 626 660 739 752 757 765 782 784 800 802 818 848 861 888 897 903 936 944 977 996 1021 1032 1038 1063 1078 1123 1173 1214 1231 1240 1284 1313 1315 1340 1379 1385 1441 2516 2711 2749 2986 3094 3112 3128 3141 3148 3153", "poses_and_their_eV_above_it_on_the_structures_mesh": [["Mo to 4 Mo; C to 2 Mo (×2); H to 1 Mo (×3); C to 1 Mo (×3)", -0.01], ["Mo to 4 Mo; C to 1 Mo (×5); C to 2 Mo; H to 1 Mo", 0.0]], "structure_Å": "Mo1 0.00 0.00 1.68; C2 4.94 -0.08 1.78; H3 5.74 -0.59 2.35; C4 4.55 1.27 2.17; H5 5.24 2.05 2.49; C6 3.17 1.40 2.17; H7 2.62 2.28 2.48; C8 2.51 0.10 1.85; H9 1.80 -0.29 2.66; C10 3.67 -0.82 1.56; H11 3.58 -1.87 1.95; C12 -2.17 -0.28 2.30; H13 -3.16 -0.31 1.80; C14 -1.46 -1.44 2.79; H15 -1.67 -2.48 2.54; C16 -0.48 -0.99 3.72; H17 0.22 -1.62 4.26; C18 -0.59 0.44 3.85; H19 0.00 1.07 4.50; C20 -1.64 0.87 2.97; H21 -1.98 1.90 2.84; H22 0.30 1.82 1.62; Mo(s) -2.27 -0.08 -0.23; Mo(s) 1.97 -0.06 -0.29; Mo(s) -0.19 -2.12 -0.20; Mo(s) -0.20 2.02 -0.19; Mo(s) 6.07 -0.07 -0.27; Mo(s) 4.10 2.10 -0.21; Mo(s) 4.05 -2.15 -0.24"}, "notes_on_the_results": {"doubts": ["It has a ring that lies on the slab, and holds its Mo by only one carbon, so it's well on the way to splitting."]}, "run_times": ["a search for a fragment's poses with the learned potential PET-MAD (184 atoms): 2,629 s on 16 vCPUs (Intel Xeon).", "relaxations with a learned potential, and not DFT (184 atoms): 37 s on one shared H100.", "rev-vdW-DF2 relaxation of a slab, 3 runs (162 to 184 atoms): 446 to 2,223 s each on 16 vCPUs (AMD EPYC, Intel Xeon).", "rev-vdW-DF2 single point on a slab, with a search for lower electronic states, 4 runs (162 to 184 atoms): 73 to 807 s each on 16 vCPUs (AMD EPYC, Intel Xeon).", "r²SCAN+rVV10 single point on a slab, with a search for lower electronic states, 2 runs (162 to 184 atoms): 229 to 309 s each on 16 vCPUs (AMD EPYC).", "optB88-vdW single point on a slab, with a search for lower electronic states, 2 runs (162 to 184 atoms): 88 to 206 s each on 16 vCPUs (Intel Xeon).", "RPBE single point on a slab, with a search for lower electronic states, 2 runs (162 to 184 atoms): 68 to 109 s each on 16 vCPUs (AMD EPYC, Intel Xeon).", "rev-vdW-DF2 force constants of an adsorbate by finite differences in the DFT code, 4 runs (184 atoms): 1,762 to 3,907 s each on 16 vCPUs (AMD EPYC, Intel Xeon)."]}